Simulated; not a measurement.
{"film": "amorphous Al–Sn–Zn oxide (Al:Sn:Zn = 1:2:4)", "defect": "an oxygen vacancy", "series": "Oxygen vacancies in amorphous Al–Sn–Zn oxide (Al:Sn:Zn = 1:2:4), from site to site", "method": "Plane-wave PAW DFT in our DFT code, at the one k-point (¼, ¼, ¼) and at the film's own fixed lattice. r²SCAN found the structures, with the middle of a smooth cutoff at 330 eV in the searches and then at 540 eV. HSE06, DD-PBE0 and HISS are single points at those structures, at 510 eV. DD-PBE0 has 1/ε∞ = 0.287 of exact exchange, by the film's calculated ε∞, and HISS is a double range-separated hybrid. An even number of electrons was relaxed without spin, and then tested for a lower magnetic state in r²SCAN, but in the hybrids only at saddles with a narrow gap. \"HSE06, relaxed\" is no single point, but has each structure converged again in HSE06. At each charge DFT relaxed starting structures about the site, and for a full shell that stayed there a learned potential proposed more. The lowest form at the site was taken, which needn't be the lowest in the cell. Where hops were searched, it then settled, step by step, into any lower minimum that it reaches with its electrons kept, either over less than 0.2 eV or, if that minimum is no hop away, by a way no higher than its lowest hop. Values are for the settled form unless they say otherwise. A vacancy lies at that O site of the perfect film which is left over when all O are matched to those by the least movement, so it can move while trapped electrons stay on some of the same metals. An ionised one often settles at another site, and its main level then includes that move. Annealing, which wasn't done, would let an ionised one find lower sites and the glass close up further about it, and so raise its levels. Where no other start held two electrons, some moved metals or an O by 1 to 3 Å to make room for them, and how fast such a form arises is unknown. A formation energy has the Fermi level at the conduction edge, counts O from ½O₂ and H from ½H₂ at rest, and has Kumagai and Oba's correction for a charge's images. A level (q/q′) is the Fermi level at which those charges tie. Levels are counted from the same method's conduction edge in the perfect cell, with its atoms at rest, so a negative one is in the gap and a positive one in the band. That edge is at Γ, from a 2×2×2 mesh. Electrons that spread over more than a quarter of the atoms are the band's, and give no value. Atoms' shares and charges, lengths and harmonic wavenumbers are r²SCAN's. A free energy adds the ideal gas and three modes for each atom that comes or goes, and no other change in the film's vibrations or edges. To see whether the glass itself had relaxed, each full shell's form was undone, with any missing O put back in the best of up to 25 holes. A form one hop away wasn't, and may include such a gain. It's the end of one of the lowest few hops, and others may end lower. A metal counts as bonded to O and to H within 2.35 and 2.2 Å for Al, 2.6 and 2.35 Å for Sn and 2.5 and 2.25 Å for Zn. A bond to O is broken or made if it passes that by 0.15 Å on both sides. Coordinates are in Å from the O, the vacant site, the H or the middle of two H.", "film's_making": "The film is modelled by 6 cubic and periodic cells of 165 atoms, with no surface and no hydrogen of their own. They're fully oxidised (Al at +3, Sn at +4, Zn at +2), so no cation dopes them, and they have no carriers. A learned potential cooled each from a melt, at 30 K/ps from 1,900 to 700 K, at no pressure. Its cations began mixed at random, and cells so small can't show whether they would separate. r²SCAN relaxed the cells to zero pressure, though a cube keeps a shear stress, mostly of 1 to 2 GPa, and aged them: it put a vacancy (neutral, and +2) or a proton at each O, or a hydride beside each metal atom, relaxed, undid that and relaxed again, and kept forms that were over 0.04 eV lower with no O–O or metal–metal bond. A wider search can still find lower ones. A sputtered or ALD film isn't made so, and its structure may differ.", "known_errors": "A random sample of defects was repeated, across some tens of amorphous oxides of In or Sn with various other cations. At the same structures, 34 r²SCAN levels differed in VASP by 0.03 eV, and 70 formation energies by 0.05 (root mean squares; 2 and 4% of the gap). From each method's conduction edge, 136 levels lay on average 0.53 eV higher in r²SCAN than in the RPA with G₀W₀'s edge, and 0.38 higher in HSE06 (20 and 14% of G₀W₀'s gap). DD-PBE0's and HISS's differed from the RPA's by 2 and 4% of it (root mean squares), though their gaps are 19 and 23% wider. None of those was a one-electron level, or that of a hydroxyl's own search. The following tests are of the same methods in amorphous In–Ga–Zn oxides, and not in this film. At 34 sites r²SCAN's search was repeated with twice the effort and another seed. Of their 60 forms, 49 kept their energy within 0.05 eV. Seven came out lower, by up to 0.4 eV (about 30% of r²SCAN's gap), and four higher, by up to 0.75. Forms in five compositions were relaxed again in cells eight times as large, in r²SCAN at the lower cutoff and with no new search. Some bare vacancies then gave their electrons to the band, and fell by 0.4 to 1.5 eV (30% of r²SCAN's gap or more), so the small cell can hold forms that a film wouldn't. They were all three neutral ones whose filled level lay within 0.3 eV of the conduction edge, three of 13 from there to 0.7, and seven of nine at +1 within 0.6, but none of 13 deeper forms. With electrons kept at the defect, 39 levels moved by 0.05 eV (root mean square; 4% of that gap), and 81 formation energies by 0.06, but 20 others, in which more than five atoms move over 0.5 Å, by 0.18 (15%). Where the ionised vacancy barely stays at its site, how far it settles depends on the search. ", "lab_check": "Nothing that this method gives for defects in this film has been checked against measurements. Against six measured amorphous oxides with Sn or Mg, HSE06's gaps were on average 31% too narrow, and HISS's and DD-PBE0's 12 and 15% off (root mean squares). What follows is of the same method in oxides of In, Ga and Zn alone. We found no measured thermodynamic level or formation energy of this defect in an amorphous film, so those and their trends with composition are unchecked. In crystalline ZnO, each method makes the vacancy deep, with no stable +1 charge, as is observed. Its filled level's depth there was 32% (1.0 eV) less than its absorption peak's energy in HSE06, which misses our bar of 0.8 eV, and 9 to 11% less in DD-PBE0 and HISS. With no bar set, 53 neutral vacancies' filled levels in amorphous InGaZnO₄ were compared with the mean optical depths of states in two sorts of transistor, which were put down to vacancies only by comparison with DFT. On average HSE06's were 17 and 31% too shallow, DD-PBE0's 36 and 13% too deep, and HISS's within 15%. HSE06's gap of amorphous InGaZnO₄ is 21% under measured ones, and DD-PBE0's and HISS's are 8 to 9% over.", "cell": {"atoms": "Al10 Sn20 Zn40 O95", "side_Å": 12.65, "film's_density_g/cm³": 5.56}, "site": "cell 3, site 76 (Sn3Zn), an O that was chosen at random, apart from its cell's others", "that_O_in_the_perfect_film": {"its_metals_(and_how_many_O_each_has)": "Zn at 2.01 Å (4 O), Sn at 2.04 Å (6 O), Sn at 2.18 Å (6 O), Sn at 2.50 Å (6 O)", "Bader_charge_e": -1.31, "electron's_potential_energy_over_the_mean_at_O_eV": -0.25, "atoms_within_3.5_Å_xyz": "O 0.00 0.00 0.00; Zn 0.02 2.01 -0.06; Sn -0.12 -1.09 -1.73; Sn 2.09 -0.04 0.59; Sn -0.33 -1.97 1.50; O 1.95 -1.24 -1.12; O 1.49 1.78 1.35; O -0.55 -2.62 -0.42; O -0.98 0.04 2.56; O 1.61 -1.56 1.73; O -1.41 2.31 1.09; Al -2.30 0.89 1.64; O 0.31 0.31 -3.13; O -2.18 -1.13 -2.04; O -3.15 -0.17 0.58; O 0.37 3.00 -1.57"}, "cell's_gap_eV": {"r²SCAN": 1.55, "HSE06": 2.68, "DD-PBE0": 3.75, "HISS": 3.61, "HSE06, relaxed": 2.75}, "calculated_static_permittivity_in_the_correction": 12.4, "charges": [{"charge": "+2", "starting_structures": "29, of which 3 went to another place or bonding", "film's_change": {"furthest_move": "Zn by 1.18 Å", "move_over_0.5_Å": "2 Zn, 2 O and 1 Sn", "bonds_broken": "1 Al–O and 5 Zn–O", "bonds_made": "1 Sn–O and 2 Zn–O"}, "atoms_within_3.5_Å_xyz": "Zn 0.11 2.17 -0.11; Sn -0.09 -1.13 -1.88; O 1.52 1.45 0.86; O 1.82 -1.03 -1.13; O -0.47 -2.41 -0.35; O -0.95 -0.12 2.40; Sn -0.19 -2.06 1.64; O -1.49 2.10 0.79; Sn 2.67 -0.19 0.61; O 1.70 -1.49 1.79; Al -2.31 0.76 1.58; O -2.13 -1.11 -2.06; O 0.27 0.36 -3.17; O -3.17 -0.37 0.60", "formation_energy_eV": {"r²SCAN": 3.83, "HSE06": 4.01, "DD-PBE0": 4.92, "HISS": 4.85, "HSE06, relaxed": 4.08}, "of_which_the_images'_correction_in_r²SCAN_eV": 0.35, "a_lower_form_one_hop_away": {"hop": "the vacancy moves", "barrier_in_r²SCAN_eV": 0.43, "formation_energy_eV": {"r²SCAN": 2.93, "HSE06": 3.12, "DD-PBE0": 4.05, "HISS": 4.09, "HSE06, relaxed": 3.2}}}, {"charge": "+1", "starting_structures": "7", "trapped_electrons": {"of_the_highest_filled_level": "Sn with 5 O has 24% (and gains 0.51 e), Zn with 3 O has 13% (and gains 0.13 e)", "closest_of_those_metals": "Sn–Zn at 3.06 Å, against 3.52 in the perfect film"}, "film's_change": {"furthest_move": "Zn by 1.22 Å", "move_over_0.5_Å": "2 Zn, 1 Sn and 4 O", "bonds_broken": "5 Zn–O", "bonds_made": "1 Sn–O and 2 Zn–O"}, "trapped_electrons'_Kohn–Sham_level_eV": {"r²SCAN": -0.74, "HSE06": -1.36, "DD-PBE0": -2.32, "HISS": -1.97, "HSE06, relaxed": -1.38}, "formation_energy_eV": {"r²SCAN": 3.68, "HSE06": 3.71, "DD-PBE0": 4.19, "HISS": 4.28, "HSE06, relaxed": 3.76}, "of_which_the_images'_correction_in_r²SCAN_eV": 0.08}, {"charge": "0", "starting_structures": "39", "trapped_electrons": {"of_the_highest_filled_level": "Sn with 5 O has 22% (and gains 0.85 e), Zn with 3 O has 16% (and gains 0.26 e)", "closest_of_those_metals": "Sn–Zn at 2.64 Å, against 3.52 in the perfect film"}, "film's_change": {"furthest_move": "Zn by 1.23 Å", "move_over_0.5_Å": "3 Zn, 1 Sn and 4 O", "bonds_broken": "5 Zn–O", "bonds_made": "1 Sn–O and 2 Zn–O"}, "atoms_within_3.5_Å_xyz": "Zn 0.07 1.56 -0.34; Sn -0.19 -0.74 -1.61; O 1.60 1.42 0.85; O -0.42 -2.41 -0.31; O -0.86 -0.11 2.42; Sn -0.12 -2.01 1.62; O 2.12 -1.04 -1.15; O -1.32 2.13 0.85; Al -2.20 0.78 1.57; Sn 2.79 -0.17 0.58; O 1.85 -1.55 1.69; O -3.08 -0.34 0.60; O -2.25 -1.09 -2.09; O 0.32 0.45 -3.36; O 0.35 3.00 -1.60", "trapped_electrons'_Kohn–Sham_level_eV": {"r²SCAN": -0.64, "HSE06": -1.29, "DD-PBE0": -2.22, "HISS": -1.83, "HSE06, relaxed": -1.38}, "formation_energy_eV": {"r²SCAN": 3.37, "HSE06": 3.1, "DD-PBE0": 3.14, "HISS": 3.34, "HSE06, relaxed": 3.11}}], "level_(+2/0)_from_the_conduction_edge_eV": {"r²SCAN": -0.23, "HSE06": -0.46, "DD-PBE0": -0.89, "HISS": -0.75, "HSE06, relaxed": -0.49}, "that_level_with_the_lower_forms_one_hop_away_eV": {"r²SCAN": 0.22, "HSE06": -0.01, "DD-PBE0": -0.45, "HISS": -0.37, "HSE06, relaxed": -0.05}, "stable_charge_at_the_conduction_edge,_before_any_hop": {"r²SCAN": "0", "HSE06": "0", "DD-PBE0": "0", "HISS": "0", "HSE06, relaxed": "0"}, "those_methods_agree_on_it": true, "levels_with_every_charge_at_the_chosen_site_eV": {"(+2/+1)": {"r²SCAN": -0.15, "HSE06": -0.3, "DD-PBE0": -0.73, "HISS": -0.57, "HSE06, relaxed": -0.33}, "(+1/0)": {"r²SCAN": -0.32, "HSE06": -0.61, "DD-PBE0": -1.05, "HISS": -0.93, "HSE06, relaxed": -0.65}}, "correlation_energy_U_there,_the_second_electron's_level_less_the_first's_eV": {"r²SCAN": -0.17, "HSE06": -0.31, "DD-PBE0": -0.32, "HISS": -0.36, "HSE06, relaxed": -0.32}, "notes": ["In r²SCAN, the other charge is the stable one after that hop."], "note_on_the_runs": "A run of rough relaxations has up to four, with the time of all and the steps of the longest.", "run_times": ["rough r²SCAN relaxations of a search, in our DFT code, 47 runs (164 to 165 atoms): 70 to 2,494 s each on 4 vCPUs (AMD EPYC, AMD EPYC 9755, Intel Xeon).", "relaxations with a learned potential, and not DFT, 2 runs (164 atoms): 6 to 7 s each on one shared H100.", "r²SCAN relaxation and single point, in our DFT code, 4 runs (164 to 165 atoms): 184 to 652 s each on 8 vCPUs (AMD EPYC, AMD EPYC 9755, Intel Xeon).", "single points in HSE06, DD-PBE0, HISS, with the search for lower states, in our DFT code, 4 runs (164 to 165 atoms): 37 to 132 s each on one H100.", "HSE06 relaxation and single point, in our DFT code, 4 runs (164 to 165 atoms): 21 to 57 s each on one H100.", "the molecule O₂ in each method, in our DFT code (2 atoms): 88 s on one H200.", "r²SCAN force constants by finite differences, in our DFT code (165 atoms): 281 s on 8 vCPUs (AMD EPYC 9755).", "single points in r²SCAN, HSE06, DD-PBE0, HISS, with the search for lower states, in our DFT code (165 atoms): 117 s on one H100.", "single points in HSE06, with the search for lower states, in our DFT code (165 atoms): 35 s on one H100."]}